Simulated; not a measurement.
{"material": "monolayer ZrS₂ on NbSe₂", "family": "contacts to monolayer semiconductors", "design": {"channel": "ZrS2", "contact": "NbSe2", "face": null}, "system": "monolayer ZrS₂ on NbSe₂", "channel": "ZrS₂", "contact": "NbSe₂", "contact_structure": "2H", "contact_face": "(0001)", "method": "One unstrained sheet on a slab of the contact, relaxed in r²SCAN+rVV10 by our DFT code, with 0.1 eV of Gaussian smearing, from a structure that the learned potential PET-MAD had chosen and relaxed. The free sheet's HSE06 band edges, with spin–orbit shifts from r²SCAN in VASP, are placed by the electrostatic potential at the sheet's innermost atoms. The values are the cells' weighted mean.", "check_against_measurements": {"summary": "Against published spectra of 18 monolayers on clean conductors (such as those of Bruix et al.), hole barriers were 0.20 eV off (root mean square, and 0.64 at worst), and the change from one channel to another 0.13 eV off, while three monolayer transistors' electron barriers (Xing et al. and Liu et al.) were 0.16 to 0.63 eV under the calculated ones. The change from one contact to another is much less sure: in those spectra it was 0.23 eV off, no better than predicting no change (0.20), and in devices, mostly of thicker flakes that were calculated as one sheet, it was 0.34 eV off against 0.42, a gain that rests on one laboratory's series, with only 5 of 14 large calculated changes measured at half their size or more. One more measured contact gave no result, as its relaxation didn't settle. A later comparison, with one spectrum each of MoSSe, WSSe, PtTe₂, phosphorene, arsenene and PbI₂ (such as that of Sakano et al.), was worse: their hole barriers were 0.38 eV off (0.73 for phosphorene), and a change of channel 0.41 eV, against 0.73 for predicting none. Beyond those, only the dichalcogenides of Mo and W, PtSe₂, InSe and GaSe were compared. The other properties, the metallic compounds and most of the other contacts weren't.", "properties": {"electron barrier": {"bar": "missed, with an error of 0.23 eV in a change of contact in spectra, against 0.20 for predicting no change, though it met the bar in devices and, over all the spectra, for a change of channel", "least_change_taken_as_resolved": "0.45 eV"}, "hole barrier": {"bar": "missed, with an error of 0.23 eV in a change of contact in spectra, against 0.20 for predicting no change, though it met the bar in devices and, over all the spectra, for a change of channel", "least_change_taken_as_resolved": "0.45 eV"}}, "failed": {"a barrier's change between two contacts, against spectra": "an error in a change of 0.23 eV, against a bar of 0.40 and 0.20 for predicting no change, though it beat that against devices"}}, "limits": "This is an ideal, clean and static contact to an undoped sheet, unlike a metal that is evaporated straight onto one. The free sheet's edges are moved rigidly, which leaves out the contact's screening of the gap and the mixing of their states. Barriers read from transistors can be far lower. Only pure Fe, Co and Ni have spin, and no charge density wave is looked for, though a contact's free top layer can relax into one. The sheet can shift one thin slab's work function by up to about 0.3 eV.", "definitions": "The electron barrier is the sheet's conduction edge less the Fermi level, and the hole barrier the Fermi level less its valence edge. The spacing is between the two facing planes of atoms. The work of separation parts the two without letting either relax.", "free_sheet": {"structure": "1T", "lattice_A": [3.678, 3.678], "ionisation_energy_eV": 7.059, "electron_affinity_eV": 5.073}, "values": {"electron_barrier_eV": 0.68, "hole_barrier_eV": 1.306, "work_function_of_slab_underside_eV": 5.758, "vacuum_level_change_on_adding_sheet_eV": -0.013, "rigid_work_of_separation_J_per_m2": 0.258, "spacing_between_outer_planes_A": 3.308}, "cells": [{"contact_thickness": "2 layers", "contact_strains": [0.0195, 0.0195], "area_A2": 140.59, "weight": 0.254, "values": {"electron_barrier_eV": 0.769, "hole_barrier_eV": 1.217, "work_function_of_slab_underside_eV": 5.838, "vacuum_level_change_on_adding_sheet_eV": -0.004, "rigid_work_of_separation_J_per_m2": 0.253, "spacing_between_outer_planes_A": 3.305}, "largest_force_eV_per_A": 0.025, "structure_from_learned_potential": {"cell_A": [[-0.0, 12.741, 0.0], [-11.034, -6.371, 0.0], [0.0, 0.0, 29.755]], "symbols": ["Zr", "S", "S", "Zr", "S", "S", "Zr", "S", "S", "Zr", "S", "S", "Zr", "S", "S", "Zr", "S", "S", "Zr", "S", "S", "Zr", "S", "S", "Zr", "S", "S", "Zr", "S", "S", "Zr", "S", "S", "Zr", "S", "S", "Se", "Se", "Se", "Se", "Se", "Se", "Se", "Se", "Se", "Se", "Se", "Se", "Se", "Nb", "Nb", "Nb", "Nb", "Nb", "Nb", "Nb", "Nb", "Nb", "Nb", "Nb", "Nb", "Nb", "Se", "Se", "Se", "Se", "Se", "Se", "Se", "Se", "Se", "Se", "Se", "Se", "Se", "Se", "Se", "Se", "Se", "Se", "Se", "Se", "Se", "Se", "Se", "Se", "Se", "Se", "Nb", "Nb", "Nb", "Nb", "Nb", "Nb", "Nb", "Nb", "Nb", "Nb", "Nb", "Nb", "Nb", "Se", "Se", "Se", "Se", "Se", "Se", "Se", "Se", "Se", "Se", "Se", "Se", "Se"], "positions_A": [[-11.142, 4.97, 21.296], [-11.144, 7.095, 22.732], [-9.298, 6.036, 19.852], [-7.463, 4.972, 21.302], [-7.458, 7.098, 22.739], [-5.621, 6.034, 19.853], [-9.298, 8.153, 21.308], [-9.296, 10.276, 22.753], [-7.454, 9.23, 19.868], [-11.14, 11.336, 21.329], [-11.147, 13.472, 22.755], [-9.301, 12.406, 19.895], [-5.622, 8.156, 21.301], [-5.61, 10.284, 22.738], [-3.782, 9.214, 19.85], [-7.458, 11.343, 21.323], [-7.453, 13.475, 22.75], [-5.629, 12.415, 19.862], [-9.304, 14.529, 21.327], [-9.305, 16.666, 22.742], [-7.474, 15.593, 19.868], [-1.949, 8.153, 21.31], [-1.948, 10.29, 22.731], [-0.11, 9.208, 19.869], [-3.783, 11.341, 21.29], [-3.779, 13.468, 22.728], [-1.941, 12.404, 19.839], [-5.623, 14.531, 21.303], [-5.623, 16.657, 22.738], [-3.783, 15.593, 19.85], [-1.945, 14.524, 21.292], [-1.952, 16.643, 22.742], [-0.091, 15.593, 19.868], [-3.785, 17.71, 21.304], [-3.788, 19.838, 22.74], [-1.937, 18.764, 19.873], [0.022, 0.096, 16.614], [-0.833, 3.554, 16.586], [-3.372, 1.076, 16.619], [-5.936, -1.39, 16.591], [-8.486, -3.824, 16.582], [-1.66, 6.98, 16.58], [-4.217, 4.518, 16.601], [-6.759, 2.037, 16.586], [-9.315, -0.395, 16.543], [-2.518, 10.392, 16.614], [-5.074, 7.94, 16.598], [-7.61, 5.483, 16.596], [-10.135, 3.03, 16.583], [-1.392, 1.567, 14.981], [-2.25, 5.012, 14.954], [-4.779, 2.542, 14.972], [-7.315, 0.088, 14.934], [-9.89, -2.369, 14.931], [-3.088, 8.438, 14.965], [-5.631, 5.976, 14.961], [-8.16, 3.526, 14.952], [-10.729, 1.092, 14.929], [-3.941, -0.886, 14.981], [-6.489, -3.348, 14.955], [-9.038, 6.95, 14.965], [-0.537, 10.875, 14.976], [0.014, 0.094, 13.332], [-0.844, 3.52, 13.316], [-3.37, 1.071, 13.337], [-5.908, -1.389, 13.314], [-8.468, -3.841, 13.309], [-1.683, 6.965, 13.308], [-4.225, 4.503, 13.32], [-6.752, 2.055, 13.311], [-9.312, -0.399, 13.3], [-2.522, 10.395, 13.333], [-5.067, 7.934, 13.319], [-7.613, 5.489, 13.318], [-10.154, 3.05, 13.312], [-1.98, -0.49, 10.274], [-2.829, 2.94, 10.274], [-5.376, 0.49, 10.274], [-7.922, -1.96, 10.274], [-10.468, -4.41, 10.274], [-3.678, 6.371, 10.274], [-6.224, 3.92, 10.274], [-8.771, 1.47, 10.274], [-0.283, 5.391, 10.274], [-4.527, 9.801, 10.274], [-7.073, 7.351, 10.274], [-9.62, 4.9, 10.274], [-1.132, 8.821, 10.274], [-1.415, 1.47, 8.645], [-2.264, 4.9, 8.645], [-4.81, 2.45, 8.645], [-7.356, 0.0, 8.645], [-9.903, -2.45, 8.645], [-3.112, 8.331, 8.645], [-5.659, 5.881, 8.645], [-8.205, 3.43, 8.645], [-10.751, 0.98, 8.645], [-3.961, -0.98, 8.645], [-6.507, -3.43, 8.645], [-9.054, 6.861, 8.645], [-0.566, 10.781, 8.645], [-1.98, -0.49, 7.0], [-2.829, 2.94, 7.0], [-5.376, 0.49, 7.0], [-7.922, -1.96, 7.0], [-10.468, -4.41, 7.0], [-3.678, 6.371, 7.0], [-6.224, 3.92, 7.0], [-8.771, 1.47, 7.0], [-0.283, 5.391, 7.0], [-4.527, 9.801, 7.0], [-7.073, 7.351, 7.0], [-9.62, 4.9, 7.0], [-1.132, 8.821, 7.0]]}, "structure_after_dft": {"cell_A": [[-0.0, 12.741, 0.0], [-11.034, -6.371, 0.0], [0.0, 0.0, 29.755]], "symbols": ["Zr", "S", "S", "Zr", "S", "S", "Zr", "S", "S", "Zr", "S", "S", "Zr", "S", "S", "Zr", "S", "S", "Zr", "S", "S", "Zr", "S", "S", "Zr", "S", "S", "Zr", "S", "S", "Zr", "S", "S", "Zr", "S", "S", "Se", "Se", "Se", "Se", "Se", "Se", "Se", "Se", "Se", "Se", "Se", "Se", "Se", "Nb", "Nb", "Nb", "Nb", "Nb", "Nb", "Nb", "Nb", "Nb", "Nb", "Nb", "Nb", "Nb", "Se", "Se", "Se", "Se", "Se", "Se", "Se", "Se", "Se", "Se", "Se", "Se", "Se", "Se", "Se", "Se", "Se", "Se", "Se", "Se", "Se", "Se", "Se", "Se", "Se", "Se", "Nb", "Nb", "Nb", "Nb", "Nb", "Nb", "Nb", "Nb", "Nb", "Nb", "Nb", "Nb", "Nb", "Se", "Se", "Se", "Se", "Se", "Se", "Se", "Se", "Se", "Se", "Se", "Se", "Se"], "positions_A": [[-11.145, 4.966, 21.311], [-11.146, 7.085, 22.759], [-9.302, 6.036, 19.877], [-7.464, 4.968, 21.322], [-7.458, 7.09, 22.766], [-5.623, 6.028, 19.879], [-9.301, 8.15, 21.333], [-9.295, 10.267, 22.789], [-7.459, 9.231, 19.896], [-11.142, 11.338, 21.367], [-11.154, 13.469, 22.792], [-9.306, 12.405, 19.932], [-5.627, 8.156, 21.32], [-5.608, 10.278, 22.766], [-3.784, 9.21, 19.874], [-7.461, 11.342, 21.354], [-7.451, 13.473, 22.785], [-5.636, 12.411, 19.885], [-9.304, 14.528, 21.361], [-9.31, 16.665, 22.772], [-7.481, 15.587, 19.895], [-1.952, 8.155, 21.335], [-1.954, 10.288, 22.757], [-0.112, 9.202, 19.897], [-3.786, 11.344, 21.303], [-3.78, 13.46, 22.754], [-1.945, 12.402, 19.859], [-5.621, 14.53, 21.324], [-5.626, 16.65, 22.765], [-3.785, 15.586, 19.876], [-1.943, 14.522, 21.312], [-1.957, 16.632, 22.775], [-0.093, 15.595, 19.899], [-3.784, 17.711, 21.327], [-3.793, 19.832, 22.768], [-1.936, 18.759, 19.906], [-0.008, 0.045, 16.582], [-0.861, 3.472, 16.574], [-3.432, 0.951, 16.589], [-5.973, -1.507, 16.586], [-8.507, -3.928, 16.554], [-1.692, 6.878, 16.543], [-4.26, 4.436, 16.636], [-6.779, 1.943, 16.556], [-9.339, -0.494, 16.542], [-2.498, 10.28, 16.586], [-5.102, 7.819, 16.64], [-7.615, 5.388, 16.641], [-10.142, 2.925, 16.573], [-1.472, 1.522, 14.955], [-2.358, 4.876, 14.934], [-4.769, 2.535, 14.948], [-7.335, -0.001, 14.921], [-9.904, -2.468, 14.916], [-3.213, 8.33, 14.945], [-5.666, 5.883, 14.943], [-8.169, 3.518, 14.936], [-10.76, 0.99, 14.912], [-3.986, -1.052, 14.96], [-6.447, -3.505, 14.939], [-8.993, 6.779, 14.946], [-0.493, 10.798, 14.953], [-0.012, 0.042, 13.334], [-0.866, 3.449, 13.297], [-3.427, 0.946, 13.334], [-5.95, -1.501, 13.3], [-8.489, -3.936, 13.316], [-1.71, 6.869, 13.317], [-4.266, 4.425, 13.259], [-6.778, 1.96, 13.319], [-9.334, -0.492, 13.282], [-2.504, 10.286, 13.334], [-5.097, 7.818, 13.258], [-7.618, 5.395, 13.255], [-10.157, 2.945, 13.296], [-1.98, -0.49, 10.268], [-2.829, 2.94, 10.268], [-5.376, 0.49, 10.268], [-7.922, -1.96, 10.268], [-10.468, -4.41, 10.268], [-3.678, 6.371, 10.268], [-6.224, 3.92, 10.268], [-8.771, 1.47, 10.268], [-0.283, 5.391, 10.268], [-4.527, 9.801, 10.268], [-7.073, 7.351, 10.268], [-9.62, 4.9, 10.268], [-1.132, 8.821, 10.268], [-1.415, 1.47, 8.635], [-2.264, 4.9, 8.635], [-4.81, 2.45, 8.635], [-7.356, 0.0, 8.635], [-9.903, -2.45, 8.635], [-3.112, 8.331, 8.635], [-5.659, 5.881, 8.635], [-8.205, 3.43, 8.635], [-10.751, 0.98, 8.635], [-3.961, -0.98, 8.635], [-6.507, -3.43, 8.635], [-9.054, 6.861, 8.635], [-0.566, 10.781, 8.635], [-1.98, -0.49, 6.985], [-2.829, 2.94, 6.985], [-5.376, 0.49, 6.985], [-7.922, -1.96, 6.985], [-10.468, -4.41, 6.985], [-3.678, 6.371, 6.985], [-6.224, 3.92, 6.985], [-8.771, 1.47, 6.985], [-0.283, 5.391, 6.985], [-4.527, 9.801, 6.985], [-7.073, 7.351, 6.985], [-9.62, 4.9, 6.985], [-1.132, 8.821, 6.985]]}}, {"contact_thickness": "2 layers", "contact_strains": [0.0316, -0.0449], "area_A2": 164.03, "weight": 0.746, "values": {"electron_barrier_eV": 0.65, "hole_barrier_eV": 1.336, "work_function_of_slab_underside_eV": 5.73, "vacuum_level_change_on_adding_sheet_eV": -0.016, "rigid_work_of_separation_J_per_m2": 0.26, "spacing_between_outer_planes_A": 3.309}, "largest_force_eV_per_A": 0.032, "structure_from_learned_potential": {"cell_A": [[-11.034, -6.371, 0.0], [3.678, -12.741, 0.0], [0.0, 0.0, 30.009]], "symbols": ["Zr", "S", "S", "Zr", "S", "S", "Zr", "S", "S", "Zr", "S", "S", "Zr", "S", "S", "Zr", "S", "S", "Zr", "S", "S", "Zr", "S", "S", "Zr", "S", "S", "Zr", "S", "S", "Zr", "S", "S", "Zr", "S", "S", "Zr", "S", "S", "Zr", "S", "S", "Se", "Se", "Se", "Se", "Se", "Se", "Se", "Se", "Se", "Se", "Se", "Se", "Se", "Se", "Se", "Se", "Nb", "Nb", "Nb", "Nb", "Nb", "Nb", "Nb", "Nb", "Nb", "Nb", "Nb", "Nb", "Nb", "Nb", "Nb", "Nb", "Se", "Se", "Se", "Se", "Se", "Se", "Se", "Se", "Se", "Se", "Se", "Se", "Se", "Se", "Se", "Se", "Se", "Se", "Se", "Se", "Se", "Se", "Se", "Se", "Se", "Se", "Se", "Se", "Se", "Se", "Se", "Se", "Nb", "Nb", "Nb", "Nb", "Nb", "Nb", "Nb", "Nb", "Nb", "Nb", "Nb", "Nb", "Nb", "Nb", "Nb", "Nb", "Se", "Se", "Se", "Se", "Se", "Se", "Se", "Se", "Se", "Se", "Se", "Se", "Se", "Se", "Se", "Se"], "positions_A": [[-7.245, -23.247, 21.55], [-7.245, -21.132, 23.004], [-5.399, -22.167, 20.118], [-9.088, -20.065, 21.582], [-9.101, -17.93, 23.006], [-7.249, -18.994, 20.149], [-10.935, -16.878, 21.559], [-10.94, -14.738, 22.974], [-9.094, -15.819, 20.12], [-5.405, -20.057, 21.582], [-5.408, -17.926, 23.009], [-3.58, -18.984, 20.12], [-7.256, -16.871, 21.581], [-7.259, -14.733, 22.996], [-5.424, -15.809, 20.125], [-9.094, -13.688, 21.546], [-9.086, -11.563, 22.982], [-7.247, -12.623, 20.102], [-1.731, -20.058, 21.541], [-1.725, -17.937, 22.982], [0.104, -18.991, 20.082], [-3.574, -16.871, 21.565], [-3.577, -14.744, 22.998], [-1.738, -15.811, 20.11], [-5.415, -13.687, 21.558], [-5.408, -11.555, 22.986], [-3.572, -12.639, 20.107], [-7.247, -10.502, 21.549], [-7.233, -8.378, 22.991], [-5.409, -9.438, 20.095], [0.107, -16.877, 21.544], [0.1, -14.762, 22.996], [1.956, -15.806, 20.115], [-1.736, -13.694, 21.564], [-1.743, -11.56, 22.988], [0.111, -12.642, 20.13], [-3.575, -10.505, 21.54], [-3.565, -8.373, 22.967], [-1.733, -9.456, 20.092], [-1.734, -7.32, 21.52], [-1.732, -5.203, 22.97], [0.114, -6.25, 20.087], [-7.529, -7.171, 16.811], [-4.989, -4.768, 16.839], [-2.46, -2.356, 16.806], [0.075, 0.013, 16.769], [-6.605, -10.348, 16.837], [-4.067, -7.954, 16.846], [-1.539, -5.549, 16.833], [0.975, -3.167, 16.801], [-5.667, -13.534, 16.844], [-3.133, -11.13, 16.846], [-0.593, -8.734, 16.83], [1.918, -6.356, 16.83], [-4.75, -16.729, 16.817], [-2.221, -14.315, 16.839], [0.325, -11.912, 16.8], [2.856, -9.548, 16.802], [-6.022, -8.472, 15.164], [-3.5, -6.075, 15.171], [-0.983, -3.686, 15.139], [-9.472, -7.676, 15.116], [-5.102, -11.65, 15.181], [-2.572, -9.25, 15.177], [-0.048, -6.857, 15.159], [-8.558, -10.855, 15.152], [-4.18, -14.834, 15.168], [-1.659, -12.438, 15.164], [0.879, -10.032, 15.135], [-7.625, -14.027, 15.154], [-6.936, -5.286, 15.152], [-4.425, -2.89, 15.161], [1.781, -13.236, 15.115], [-6.701, -17.213, 15.119], [-7.491, -7.16, 13.473], [-4.972, -4.767, 13.487], [-2.467, -2.378, 13.467], [0.081, 0.019, 13.451], [-6.58, -10.346, 13.496], [-4.055, -7.951, 13.499], [-1.543, -5.565, 13.483], [0.992, -3.184, 13.466], [-5.655, -13.517, 13.496], [-3.14, -11.127, 13.504], [-0.62, -8.73, 13.485], [1.917, -6.355, 13.483], [-4.726, -16.702, 13.475], [-2.22, -14.314, 13.492], [0.296, -11.914, 13.47], [2.845, -9.524, 13.465], [-5.594, -6.636, 10.346], [-3.065, -4.247, 10.346], [-0.536, -1.858, 10.346], [-9.042, -5.84, 10.346], [-4.674, -9.822, 10.346], [-2.146, -7.432, 10.346], [0.383, -5.044, 10.346], [-8.123, -9.025, 10.346], [-3.755, -13.007, 10.346], [-1.226, -10.618, 10.346], [1.303, -8.229, 10.346], [-7.203, -12.21, 10.346], [-2.835, -16.192, 10.346], [-0.306, -13.803, 10.346], [2.222, -11.414, 10.346], [-6.284, -15.396, 10.346], [-6.13, -8.494, 8.68], [-3.602, -6.105, 8.68], [-1.073, -3.716, 8.68], [-9.578, -7.698, 8.68], [-5.211, -11.68, 8.68], [-2.682, -9.291, 8.68], [-0.153, -6.902, 8.68], [-8.659, -10.883, 8.68], [-4.291, -14.865, 8.68], [-1.762, -12.476, 8.68], [0.766, -10.087, 8.68], [-7.739, -14.069, 8.68], [-7.05, -5.309, 8.68], [-4.521, -2.92, 8.68], [1.686, -13.272, 8.68], [-6.82, -17.254, 8.68], [-5.594, -6.636, 7.0], [-3.065, -4.247, 7.0], [-0.536, -1.858, 7.0], [-9.042, -5.84, 7.0], [-4.674, -9.822, 7.0], [-2.146, -7.432, 7.0], [0.383, -5.044, 7.0], [-8.123, -9.025, 7.0], [-3.755, -13.007, 7.0], [-1.226, -10.618, 7.0], [1.303, -8.229, 7.0], [-7.203, -12.21, 7.0], [-2.835, -16.192, 7.0], [-0.306, -13.803, 7.0], [2.222, -11.414, 7.0], [-6.284, -15.396, 7.0]]}, "structure_after_dft": {"cell_A": [[-11.034, -6.371, 0.0], [3.678, -12.741, 0.0], [0.0, 0.0, 30.009]], "symbols": ["Zr", "S", "S", "Zr", "S", "S", "Zr", "S", "S", "Zr", "S", "S", "Zr", "S", "S", "Zr", "S", "S", "Zr", "S", "S", "Zr", "S", "S", "Zr", "S", "S", "Zr", "S", "S", "Zr", "S", "S", "Zr", "S", "S", "Zr", "S", "S", "Zr", "S", "S", "Se", "Se", "Se", "Se", "Se", "Se", "Se", "Se", "Se", "Se", "Se", "Se", "Se", "Se", "Se", "Se", "Nb", "Nb", "Nb", "Nb", "Nb", "Nb", "Nb", "Nb", "Nb", "Nb", "Nb", "Nb", "Nb", "Nb", "Nb", "Nb", "Se", "Se", "Se", "Se", "Se", "Se", "Se", "Se", "Se", "Se", "Se", "Se", "Se", "Se", "Se", "Se", "Se", "Se", "Se", "Se", "Se", "Se", "Se", "Se", "Se", "Se", "Se", "Se", "Se", "Se", "Se", "Se", "Nb", "Nb", "Nb", "Nb", "Nb", "Nb", "Nb", "Nb", "Nb", "Nb", "Nb", "Nb", "Nb", "Nb", "Nb", "Nb", "Se", "Se", "Se", "Se", "Se", "Se", "Se", "Se", "Se", "Se", "Se", "Se", "Se", "Se", "Se", "Se"], "positions_A": [[-7.255, -23.248, 21.531], [-7.254, -21.136, 22.99], [-5.414, -22.17, 20.1], [-9.097, -20.064, 21.562], [-9.111, -17.936, 22.996], [-7.26, -18.997, 20.133], [-10.944, -16.88, 21.542], [-10.949, -14.745, 22.965], [-9.103, -15.824, 20.111], [-5.416, -20.058, 21.56], [-5.415, -17.933, 23.0], [-3.59, -18.984, 20.106], [-7.263, -16.875, 21.567], [-7.265, -14.738, 22.984], [-5.432, -15.818, 20.11], [-9.102, -13.691, 21.53], [-9.092, -11.568, 22.968], [-7.26, -12.631, 20.082], [-1.739, -20.056, 21.52], [-1.732, -17.942, 22.976], [0.096, -18.988, 20.073], [-3.581, -16.872, 21.552], [-3.586, -14.745, 22.984], [-1.746, -15.814, 20.102], [-5.424, -13.69, 21.533], [-5.418, -11.56, 22.963], [-3.581, -12.642, 20.084], [-7.256, -10.504, 21.522], [-7.242, -8.385, 22.973], [-5.42, -9.436, 20.073], [0.102, -16.876, 21.535], [0.092, -14.762, 22.988], [1.944, -15.809, 20.102], [-1.743, -13.691, 21.545], [-1.758, -11.562, 22.973], [0.101, -12.642, 20.112], [-3.585, -10.503, 21.511], [-3.577, -8.38, 22.952], [-1.739, -9.453, 20.075], [-1.743, -7.32, 21.506], [-1.737, -5.209, 22.964], [0.104, -6.255, 20.075], [-7.486, -7.078, 16.756], [-4.936, -4.694, 16.86], [-2.411, -2.28, 16.741], [0.139, 0.109, 16.737], [-6.556, -10.278, 16.735], [-4.013, -7.871, 16.805], [-1.512, -5.502, 16.829], [1.013, -3.084, 16.766], [-5.638, -13.482, 16.821], [-3.085, -11.046, 16.792], [-0.547, -8.661, 16.774], [1.96, -6.304, 16.828], [-4.704, -16.658, 16.749], [-2.177, -14.272, 16.832], [0.343, -11.841, 16.73], [2.892, -9.463, 16.828], [-5.961, -8.343, 15.118], [-3.525, -5.942, 15.123], [-0.918, -3.713, 15.109], [-9.452, -7.608, 15.08], [-5.018, -11.678, 15.133], [-2.531, -9.147, 15.129], [0.032, -6.716, 15.122], [-8.6, -10.849, 15.118], [-4.107, -14.726, 15.121], [-1.702, -12.463, 15.12], [0.973, -9.932, 15.103], [-7.585, -14.003, 15.115], [-6.83, -5.177, 15.108], [-4.364, -2.88, 15.117], [1.862, -13.138, 15.085], [-6.718, -17.06, 15.085], [-7.462, -7.072, 13.448], [-4.926, -4.693, 13.387], [-2.416, -2.301, 13.47], [0.139, 0.11, 13.421], [-6.545, -10.28, 13.516], [-4.007, -7.871, 13.454], [-1.514, -5.516, 13.423], [1.021, -3.105, 13.437], [-5.636, -13.471, 13.437], [-3.094, -11.045, 13.472], [-0.569, -8.66, 13.473], [1.958, -6.305, 13.421], [-4.691, -16.64, 13.463], [-2.18, -14.274, 13.418], [0.323, -11.842, 13.473], [2.879, -9.446, 13.378], [-5.594, -6.636, 10.397], [-3.065, -4.247, 10.397], [-0.536, -1.858, 10.397], [-9.042, -5.84, 10.397], [-4.674, -9.822, 10.397], [-2.146, -7.432, 10.397], [0.383, -5.044, 10.397], [-8.123, -9.025, 10.397], [-3.755, -13.007, 10.397], [-1.226, -10.618, 10.397], [1.303, -8.229, 10.397], [-7.203, -12.21, 10.397], [-2.835, -16.192, 10.397], [-0.306, -13.803, 10.397], [2.222, -11.414, 10.397], [-6.284, -15.396, 10.397], [-6.13, -8.494, 8.732], [-3.602, -6.105, 8.732], [-1.073, -3.716, 8.732], [-9.578, -7.698, 8.732], [-5.211, -11.68, 8.732], [-2.682, -9.291, 8.732], [-0.153, -6.902, 8.732], [-8.659, -10.883, 8.732], [-4.291, -14.865, 8.732], [-1.762, -12.476, 8.732], [0.766, -10.087, 8.732], [-7.739, -14.069, 8.732], [-7.05, -5.309, 8.732], [-4.521, -2.92, 8.732], [1.686, -13.272, 8.732], [-6.82, -17.254, 8.732], [-5.594, -6.636, 7.052], [-3.065, -4.247, 7.052], [-0.536, -1.858, 7.052], [-9.042, -5.84, 7.052], [-4.674, -9.822, 7.052], [-2.146, -7.432, 7.052], [0.383, -5.044, 7.052], [-8.123, -9.025, 7.052], [-3.755, -13.007, 7.052], [-1.226, -10.618, 7.052], [1.303, -8.229, 7.052], [-7.203, -12.21, 7.052], [-2.835, -16.192, 7.052], [-0.306, -13.803, 7.052], [2.222, -11.414, 7.052], [-6.284, -15.396, 7.052]]}}], "notes_on_the_results": {"notes": ["in the first cell, the contact's top layer has distorted, by up to 0.10 Å, as in a charge density wave that fits this cell or by the sheet's pull, while the slab's bottom was held flat, so the barriers and the step in the vacuum level include any change that this makes in the contact", "in the second cell, the contact's top layer has distorted, by up to 0.13 Å, as in a charge density wave that fits this cell or by the sheet's pull, while the slab's bottom was held flat, so the barriers and the step in the vacuum level include any change that this makes in the contact"]}, "run_times": ["starting structure from the learned potential PET-MAD, 2 runs (114 to 138 atoms): 28 to 55 s each on 16 vCPUs (AMD EPYC, Intel Xeon).", "r²SCAN+rVV10 relaxation in our DFT code, 2 runs (114 to 138 atoms): 2,043 to 3,341 s each on 60 vCPUs (AMD EPYC).", "r²SCAN+rVV10 single point in our DFT code, 2 runs (114 to 138 atoms): 181 to 186 s each on 60 vCPUs (AMD EPYC).", "r²SCAN+rVV10 single points on the whole and its two parts in our DFT code, 2 runs (114 to 138 atoms): 197 to 398 s each on 60 vCPUs (AMD EPYC)."]}